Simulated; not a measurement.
{"material": "amorphous La₅₄Ta₄₆ oxide", "family": "optical oxide films and glasses", "design": {"base": "La", "second": "Ta", "second_percent": 46, "third": null, "third_percent": 0, "fourth": null, "fourth_percent": 0}, "nominal_atomic_percent": {"La": 18.24, "O": 66.22, "Ta": 15.54}, "method": "One cell of this glass, which learned potentials quenched from the melt and DFT then relaxed. One cell's values scatter about the glass's. Springs kept the hot anions from pairing. So fast a quench leaves more disorder than a real glass has, and the composition may really crystallise or unmix. VASP then calculated the cells in r²SCAN+rVV10 at one k-point, without spin. A cell counts as relaxed if no force is over 0.15 eV/Å. A learned potential proposes how the ions follow a strain or a field, and directions in which it slides are pinned. That can leave one cell's modulus a fifth too high. The moduli are Voigt's averages, an upper bound. Neighbours are counted within 1.32 times the cation's usual distance to its three nearest anions, and their means are over the cations. The mean bond length averages each kind of bond's median. The formation energy is from the elements' crystals and molecules, whose runs had their own cutoff and k-meshes, with no correction. The electrons' responses are plain r²SCAN's. The spectrum is of independent electrons on a finer mesh, with the empty bands raised by HSE06's shift. Tauc's line is fitted where α is 30,000 to 200,000 per cm, and no gap is given where it ends well below the cells' lowest transitions. The index is at 633 nm, from ε∞ in a finite field, with that spectrum's dispersion.", "check_against_measurements": {"summary": "Against measurements on dense films and bulk glasses of oxides and oxynitrides, this method's mean error, and its root-mean-square error in a change, were: density 1% low and 5% (45 cases); Young's modulus 18% low and 21% (29 cases); index 1% high and 3% (34 cases); dielectric constant κ 3% low and 37% (76 cases); Tauc gap 13% low and 23% (31 cases, and 1 with no value). Over amorphous materials of all sorts, they were 1% high and 2% for 50 bond lengths, and 1% high and 13% for 53 coordination numbers. No formation energy or thermal conductivity was compared.", "properties": {"density": {"bar": "met", "least_change_taken_as_resolved": "12%"}, "Young's modulus": {"bar": "missed, with an error in a change of 21% (23% among films), against a bar of 11% and 64% for predicting no change", "least_change_taken_as_resolved": "26%"}, "refractive index": {"bar": "missed, with an error in a change of 4.1% among films, against a bar of 3.5% and 19% for predicting no change", "least_change_taken_as_resolved": "7%"}, "dielectric constant κ": {"bar": "missed, with an error in a change of 37% (45% among films), against a bar of 15% and 90% for predicting no change", "least_change_taken_as_resolved": "57%"}, "Tauc gap": {"bar": "missed, with an error in a change of 23%, against a bar of 9% and 39% for predicting no change", "least_change_taken_as_resolved": "26%"}, "mean bond length": {"bar": "missed, with an error in a change of 2.7% among films, against a bar of 2% and 22% for predicting no change", "least_change_taken_as_resolved": "4%"}, "mean coordination number": {"bar": "missed, with an error in a change of 13% (15% among films), against a bar of 10% and 69% for predicting no change", "least_change_taken_as_resolved": "17%"}}}, "known_limit": "In the comparison with measurements, five of nine films with much La or Zr had a calculated κ of 1.6 to 1.8 times the measured one, though two of LaLuO₃ had a third too little. So a rise in κ that comes from adding either may not be real.", "atoms_in_the_cell": {"La": 18, "O": 67, "Ta": 16}, "density_g_per_cm3": 7.352, "youngs_modulus_gpa": 102.978, "mean_coordination": 6.588, "mean_bond_length_angstrom": 2.288, "formation_energy_ev_per_atom": -3.498, "static_dielectric_constant": 20.984, "refractive_index": 2.091, "tauc_gap_ev": 5.134, "bulk_modulus_gpa": 90.035, "shear_modulus_gpa": 39.323, "electronic_dielectric_constant": 4.225, "hse06_gap_between_levels_at_gamma_ev": 5.022, "failures": [], "structure_from_the_learned_potential": {"cubic_cell_side_angstrom": 11.399, "positions_angstrom": {"La": [[9.208, 5.398, 5.748], [4.043, 1.087, 4.306], [0.465, 3.251, 3.837], [3.095, 0.053, 8.798], [0.521, 6.128, 8.541], [2.919, 8.631, 2.587], [5.803, 2.184, 0.968], [4.671, 4.455, 6.401], [6.351, 10.194, 10.449], [0.061, 9.541, 11.093], [8.914, 0.947, 2.32], [10.067, 0.953, 6.534], [1.133, 9.782, 5.989], [9.143, 8.767, 8.271], [4.689, 8.772, 6.174], [0.886, 5.621, 0.835], [6.317, 6.364, 0.833], [3.395, 3.961, 9.901]], "O": [[10.559, 10.847, 1.586], [10.406, 1.824, 8.775], [2.21, 6.132, 10.135], [5.74, 6.703, 6.864], [6.933, 1.178, 10.488], [10.7, 7.747, 1.261], [1.558, 3.197, 0.043], [6.819, 11.26, 1.313], [10.568, 10.189, 7.164], [10.745, 4.338, 2.062], [1.095, 3.516, 8.788], [4.616, 10.286, 2.938], [9.528, 5.618, 8.208], [8.105, 3.012, 1.379], [1.76, 9.211, 9.347], [2.049, 8.093, 0.449], [8.019, 10.485, 3.531], [3.424, 5.585, 4.622], [2.019, 11.314, 4.157], [7.253, 6.099, 9.806], [5.032, 4.994, 8.726], [7.979, 1.446, 5.395], [8.927, 10.744, 9.996], [3.148, 10.252, 6.889], [3.675, 1.689, 2.036], [8.059, 1.04, 7.946], [4.819, 7.146, 10.607], [9.532, 6.339, 3.452], [3.927, 7.791, 8.367], [8.886, 3.44, 3.938], [11.278, 2.989, 6.212], [0.717, 9.328, 3.21], [4.782, 4.348, 1.055], [1.95, 10.938, 1.248], [6.737, 8.516, 8.827], [8.257, 3.362, 9.673], [5.551, 11.325, 8.197], [7.854, 10.269, 6.404], [1.134, 0.906, 10.431], [5.089, 3.658, 3.966], [7.127, 5.218, 2.746], [6.472, 8.689, 1.209], [10.647, 7.853, 9.72], [4.326, 6.654, 2.325], [3.405, 2.635, 7.917], [7.107, 4.375, 5.793], [5.553, 10.944, 5.42], [9.948, 8.918, 4.325], [0.908, 1.698, 2.076], [6.48, 1.683, 3.192], [2.219, 5.24, 6.899], [8.691, 5.554, 0.473], [5.669, 2.118, 6.038], [2.725, 8.098, 5.001], [6.571, 8.508, 4.165], [2.289, 4.405, 2.442], [10.758, 0.779, 4.004], [2.491, 2.814, 5.29], [0.188, 5.304, 5.046], [3.77, 1.659, 10.821], [10.754, 4.521, 10.452], [1.09, 6.8, 3.205], [8.527, 7.622, 6.171], [1.307, 0.904, 7.207], [9.948, 1.789, 11.238], [0.676, 7.462, 6.543], [4.063, 9.798, 10.501]], "Ta": [[6.532, 0.502, 6.713], [6.399, 9.919, 2.594], [5.659, 6.846, 8.744], [1.641, 2.709, 7.003], [0.601, 11.268, 2.82], [7.061, 2.904, 4.571], [1.735, 6.327, 5.374], [8.659, 1.23, 9.774], [4.032, 4.86, 2.84], [0.035, 2.534, 10.236], [10.815, 7.696, 3.072], [2.336, 1.391, 0.729], [8.798, 4.572, 2.154], [8.864, 5.033, 9.912], [3.096, 8.151, 10.185], [8.18, 9.066, 5.002]]}}, "structure_relaxed_by_dft": {"cubic_cell_side_angstrom": 11.346, "positions_angstrom": {"La": [[9.129, 5.378, 5.743], [4.027, 1.012, 4.309], [0.417, 3.248, 3.81], [3.104, 0.103, 8.737], [0.525, 6.059, 8.494], [2.892, 8.644, 2.571], [5.774, 2.177, 0.972], [4.673, 4.408, 6.378], [6.319, 10.149, 10.4], [0.03, 9.495, 11.037], [8.874, 0.962, 2.306], [10.034, 0.946, 6.541], [1.146, 9.732, 6.031], [9.078, 8.69, 8.246], [4.7, 8.722, 6.119], [0.917, 5.623, 0.826], [6.251, 6.342, 0.809], [3.401, 3.933, 9.868]], "O": [[10.484, 10.774, 1.585], [10.337, 1.866, 8.756], [2.223, 6.108, 10.081], [5.678, 6.641, 6.797], [6.868, 1.175, 10.434], [10.652, 7.675, 1.268], [1.572, 3.189, 0.08], [6.832, 11.217, 1.299], [10.531, 10.122, 7.185], [10.682, 4.357, 2.035], [1.11, 3.501, 8.778], [4.617, 10.225, 2.915], [9.502, 5.576, 8.139], [8.036, 3.019, 1.379], [1.716, 9.186, 9.254], [2.017, 8.071, 0.426], [8.055, 10.407, 3.497], [3.449, 5.56, 4.62], [2.036, 11.139, 4.113], [7.249, 6.161, 9.723], [5.052, 4.96, 8.713], [7.965, 1.436, 5.363], [8.865, 10.696, 9.931], [3.195, 10.279, 6.803], [3.657, 1.671, 2.052], [8.02, 1.114, 7.913], [4.812, 7.189, 10.528], [9.4, 6.304, 3.412], [3.866, 7.735, 8.285], [8.851, 3.416, 3.9], [11.197, 3.035, 6.203], [0.671, 9.247, 3.147], [4.733, 4.341, 1.001], [1.935, 10.873, 1.239], [6.66, 8.529, 8.693], [8.184, 3.388, 9.681], [5.542, 11.291, 8.173], [7.895, 10.257, 6.414], [1.123, 0.912, 10.392], [5.08, 3.62, 3.937], [7.016, 5.186, 2.738], [6.511, 8.638, 1.182], [10.571, 7.731, 9.723], [4.278, 6.648, 2.302], [3.399, 2.618, 7.865], [7.076, 4.33, 5.785], [5.607, 10.853, 5.372], [9.961, 8.815, 4.398], [0.883, 1.678, 2.08], [6.437, 1.613, 3.196], [2.163, 5.098, 6.824], [8.613, 5.555, 0.474], [5.641, 2.088, 6.003], [2.724, 8.057, 4.976], [6.571, 8.466, 4.137], [2.274, 4.386, 2.456], [10.724, 0.76, 4.034], [2.445, 2.757, 5.213], [0.132, 5.333, 4.999], [3.773, 1.635, 10.775], [10.709, 4.518, 10.422], [1.127, 6.742, 3.208], [8.437, 7.583, 6.183], [1.269, 0.917, 7.168], [9.888, 1.783, 11.218], [0.732, 7.407, 6.553], [4.02, 9.786, 10.429]], "Ta": [[6.542, 0.501, 6.69], [6.411, 9.862, 2.578], [5.63, 6.828, 8.684], [1.63, 2.735, 6.948], [0.581, 11.201, 2.815], [7.022, 2.874, 4.534], [1.733, 6.291, 5.327], [8.605, 1.252, 9.752], [4.025, 4.844, 2.833], [0.035, 2.555, 10.213], [10.781, 7.618, 3.084], [2.332, 1.38, 0.729], [8.731, 4.598, 2.167], [8.834, 5.056, 9.876], [3.054, 8.139, 10.102], [8.173, 9.041, 4.997]]}}, "run_times": ["melt and quench on the learned potential PET-MAD-S 1.6 (with VASP's single points, to correct its pressure), 6 runs (100 to 101 atoms): 8,736 to 13,187 s each on 4 vCPUs (AMD EPYC).", "r²SCAN+rVV10 relaxation in VASP, 6 runs (100 to 101 atoms): 707 to 5,110 s each on 16 vCPUs (AMD EPYC, Intel Xeon).", "r²SCAN response to a field in VASP, 4 runs (100 to 101 atoms): 2,186 to 6,195 s each on 16 vCPUs (AMD EPYC, Intel Xeon).", "r²SCAN+rVV10 force constants in VASP, 4 runs (100 to 101 atoms): 1,415 to 3,190 s each on 16 vCPUs (AMD EPYC).", "r²SCAN+rVV10 elastic constants in VASP, 6 runs (100 to 101 atoms): 1,741 to 4,252 s each on 16 vCPUs (AMD EPYC).", "HSE06 levels in VASP, 4 runs (100 to 101 atoms): 539 to 683 s each on 16 vCPUs (AMD EPYC).", "r²SCAN optical spectrum in VASP, 4 runs (100 to 101 atoms): 830 to 1,655 s each on 16 vCPUs (AMD EPYC)."]}